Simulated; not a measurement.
{"film": "amorphous InGaZnO₄ (cooled at 270 K/ps)", "defect": "one added H", "method": "Plane-wave PAW DFT in VASP 6.6.1, with the potentials In_d, Ga_d_GW, Zn, O and H, at 450 eV, in a periodic amorphous cell of about 72 metal atoms, made self-consistent at the one k-point (¼, ¼, ¼). Each run begins with a rough one in PBEsol, which in a charged cell gives a BRMIX warning, as it starts from neutral atoms. Every run is a single point at a structure that r²SCAN relaxed in our DFT code, in a cell that a learned potential had quenched. A defect's structure is a minimum from a search about one site. It needn't be the lowest there, nor its charge the stable one. The cell has one defect for about 100 O, and a uniform background cancels any charge. Its O are matched to the perfect film's by the least movement, which also names any vacant site, and a distance from the defect is from the nearest of that site and its H. r²SCAN and LAK are meta-GGAs, and HSE06 is a screened hybrid. A quadrupole coupling, as NMR sees it, is C_Q = eQV_zz/h, where V_zz is the largest principal value in size of the electric field gradient at the nucleus, with the atoms at rest and no spin. η is that tensor's asymmetry, from 0 to 1, and near 1 the sign of C_Q means little. Q is 2.85783 for ²H, −25.58 for ¹⁷O, 772 for ¹¹⁵In, 107 for ⁷¹Ga and 122 for ⁶⁷Zn, in mb (Pyykkö, Mol. Phys. 116, 1328, 2018), the last good to 8%. The cores are frozen, so their polarisation is left out. The atoms described are any H, any hydroxyl's O, the nearest metal to any H on metal and, where electrons are trapped, the nearby metal or pair of metals whose spheres gain most s electrons in r²SCAN. Beside an H, those must also match the metals that hold the electrons in our DFT code. If that leaves no O or no metal, the most changed one is added, which is that within 4 Å whose 1s level the defect moves most, up or down. In, Ga and Zn count as bonded to O within 2.65, 2.35 and 2.5 Å, and to H within 2.45, 2.2 and 2.25, and H to O within 1.3.", "film's_making": "The film is modelled by 8 cubic, periodic and stoichiometric cells of 168 atoms, with no surface and no hydrogen of their own. A learned potential cooled each from a melt, at 270 K/ps from 1,900 to 700 K, at no pressure. r²SCAN relaxed the cells to zero pressure, though a cube keeps a shear stress of about 1 GPa, and aged them: it put a vacancy (neutral, and +2) or a proton at each O, or a hydride beside each metal atom, relaxed, undid that and relaxed again, and kept any form that was over 0.04 eV lower with no O–O or metal–metal bond. A wider search can still find lower ones. A sputtered or ALD film isn't made so, and its structure may differ.", "known_errors": "Against PySCF's r²SCAN with all electrons in 11 small molecules, the gradients at In, Ga and Zn were on average 10 to 12% too small with the usual potentials, and 2 to 4% with semicore ones, which free the next s and p shells. With either they were about 4% too small at O, and 3% too large at H. In four cells of amorphous InGaZnO₄, semicore potentials raised In's by 10%, Ga's by 9% and Zn's by 4%. No value here is corrected for that. In five defects' cells with the usual potentials, a cutoff of 600 eV or four k-points moved an element's in r²SCAN by under 1% on average. No larger cell was tried, and no second code has repeated a film.", "lab_check": "Against seven measured couplings of Zn, Ga and O in crystalline oxides and hydroxides, r²SCAN's median miss was 20%, which misses our bar of 15%, LAK's 20% and HSE06's 18%. r²SCAN's were 20 to 26% too small at three Ga, 43% at the one Zn, and up to 17% too large at three O. With semicore potentials, which we tried afterwards, its median miss was 18%. We found none at In or H, or in a film.", "series": "Quadrupole couplings: added H atoms in amorphous InGaZnO₄ (cooled at 270 K/ps)", "cell": {"name": "cell 5, site 145, from a later search", "atoms_with_no_defect": "In24 Ga24 Zn24 O96", "side_Å": 12.91, "film's_density_g/cm³": 5.75}, "charge": "+1", "hydrogen_is": "a hydroxyl", "atoms_within_4_Å_of_the_defect_or_described_below,_by_their_numbers_in_this_cell,_xyz_in_Å": "H 168: 0.00 0.00 0.00; O 166: 0.05 0.47 -0.85; O 139: -1.31 -1.06 1.13; Zn 51: -0.25 -2.28 0.06; O 85: 1.63 -1.64 0.77; Zn 70: -0.87 2.40 -0.20; In 6: 1.89 1.38 -1.28; Ga 46: -2.68 -0.31 0.16; Zn 52: -0.15 -0.66 -2.65; O 111: -2.42 1.49 0.15; O 96: -0.78 -2.41 -1.89; Zn 57: 2.11 -0.46 2.33; O 119: -2.66 -0.49 -1.71; O 161: 2.73 1.87 0.64; O 148: 1.80 -0.07 -2.90; O 127: 0.68 3.21 -1.02; In 18: -1.44 -1.42 3.22; O 123: -0.78 1.33 3.61; O 165: 0.80 -1.13 3.73", "nuclei": [{"nucleus": "²H of atom 168", "is": "a hydroxyl's H", "neighbours_(and_how_many_O_each_metal_has)": "nearest O at 0.975 and 2.03 Å; its O has In at 2.10 Å (5 O), Zn at 2.14 Å (4 O), Zn at 2.23 Å (4 O)", "C_Q_MHz": {"r²SCAN": 0.266, "LAK": 0.266, "HSE06": 0.267}, "η": {"r²SCAN": 0.06, "LAK": 0.06, "HSE06": 0.07}}, {"nucleus": "¹⁷O of atom 166", "is": "a hydroxyl's O", "neighbours_(and_how_many_O_each_metal_has)": "In at 2.10 Å (5 O), Zn at 2.14 Å (4 O), Zn at 2.23 Å (4 O); H at 0.975 Å", "from_the_defect_Å": 0.97, "in_the_perfect_film": "Zn at 2.01 Å (4 O), Zn at 2.03 Å (4 O), Zn at 2.03 Å (4 O), In at 2.06 Å (5 O)", "moved_from_there_Å": 0.12, "in_the_perfect_film_in_r²SCAN": {"C_Q_MHz": 1.78, "η": 0.97}, "C_Q_MHz": {"r²SCAN": -5.93, "LAK": -6.19, "HSE06": -5.99}, "η": {"r²SCAN": 0.44, "LAK": 0.41, "HSE06": 0.45}}, {"nucleus": "⁶⁷Zn of atom 51", "is": "the most changed metal within 4 Å", "neighbours": "O at 1.93, 1.98, 2.02 and 2.11 Å; nearest metal Ga at 2.75 Å", "from_the_defect_Å": 2.3, "in_the_perfect_film": "O at 1.92, 1.94, 2.03 and 2.15 Å; nearest metal Zn at 2.81 Å", "moved_from_there_Å": 0.84, "in_the_perfect_film_in_r²SCAN": {"C_Q_MHz": 13.6, "η": 0.7}, "C_Q_MHz": {"r²SCAN": 21.2, "LAK": 21.7, "HSE06": 21.6}, "η": {"r²SCAN": 0.69, "LAK": 0.67, "HSE06": 0.69}}], "other_atoms_within_4_Å": {"columns": "the atom (and its neighbours), its distance from the defect in Å, C_Q in MHz in the perfect film in r²SCAN, the same here in r²SCAN, LAK and HSE06, and η here in r²SCAN", "rows": ["O 139 (InGaZn) 2.03 6.23 5.55 5.19 5.72 0.24", "O 85 (GaZn3) 2.44 1.23 -1.56 -1.53 -1.63 0.92", "Zn 70 (4 O) 2.56 42.6 43.8 44.4 -46.1 1.00", "In 6 (5 O) 2.67 367 348 344 365 0.59", "Ga 46 (4 O, was 5 O) 2.70 -15.4 12.9 12.8 13.4 0.63", "Zn 52 (4 O) 2.74 20.9 23.5 24.0 23.7 0.17", "O 111 (GaZn2, was GaZn3) 2.84 -3.27 -4.37 -4.21 -4.50 0.46", "O 96 (GaZn3) 3.16 -3.23 -2.36 -2.37 -2.38 0.30", "Zn 57 (4 O) 3.18 26.3 25.9 26.3 26.4 0.49", "O 119 (Ga3) 3.20 3.61 4.05 3.84 4.19 0.67", "O 161 (InGa2) 3.37 3.56 3.94 3.72 4.11 0.69", "O 148 (In3Zn) 3.41 1.60 -1.65 -1.55 -1.81 0.32", "O 127 (InGa2Zn) 3.44 2.90 3.06 2.95 3.04 0.39", "In 18 (5 O) 3.80 183 170 167 181 0.55", "O 123 (In2Zn) 3.93 2.67 2.53 2.29 2.66 0.30", "O 165 (In2GaZn) 3.98 -2.00 -2.02 -1.93 -2.10 0.51"]}, "run_times": ["r²SCAN ground state, with core levels and field gradients, in VASP, 2 runs (168 to 169 atoms): 585 to 610 s each on 16 vCPUs (AMD EPYC, Intel Xeon).", "LAK ground state, with core levels and field gradients, in VASP (169 atoms): 819 s on 16 vCPUs (AMD EPYC).", "HSE06 ground state, with core levels and field gradients, in VASP (169 atoms): 3,225 s on 16 vCPUs (AMD EPYC)."]}